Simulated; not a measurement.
{"formula": "Pd2TaGa", "space_group": "P4/mmm", "property": "electric field gradients and quadrupole couplings", "method": {"name": "r²SCAN", "program": "our DFT code", "known_error": "In our tests on 74 crystals, 83 quadrupole couplings of various elements lay typically 10% from the measured ones, and within 25% four times in five, though small ones can be far off."}, "notes": ["The gradients are for atoms at rest. Vzz is the tensor's principal value of largest size. A coupling is the size of eQVzz/h, for the isotope's tabulated quadrupole moment Q (Stone, IAEA, INDC(NDS)-0833, 2021).", "Spin–orbit coupling is left out, which can move the gradients at and beside Ta. In our tests it moved some heavy elements' by next to nothing, and Bi's in Bi₂Se₃ by over half.", "The gradient at Pd is what is left of large parts that cancel. In our repeats of gradients over 0.3 × 10²¹ V/m² that passed our other checks, our DFT code's and VASP's sizes differed by over a quarter at 3 of 36 sites of Pd and 12 of 55 of Pt."], "caution": "Some of these results are doubtful; see the notes after them.", "values": {"sites": {"Pd": {"Vzz_1e21_V_per_m2": 1.71, "asymmetry": 0.0, "isotope": "105Pd", "quadrupole_coupling_size_MHz": 27.3, "highest_NQR_line_MHz": 8.2}, "Ta": {"Vzz_1e21_V_per_m2": null}, "Ga": {"Vzz_1e21_V_per_m2": -1.5, "asymmetry": 0.0, "Vzz_axis": "along c", "isotope": "69Ga", "quadrupole_coupling_size_MHz": 6.2, "highest_NQR_line_MHz": 3.1}}}, "structure": {"cell": {"a": 2.883, "c": 7.318}, "sites": [["Pd", "2g", 0, 0, 0.2719], ["Ta", "1c", 0.5, 0.5, 0], ["Ga", "1d", 0.5, 0.5, 0.5]], "relaxed_in": "r²SCAN", "starting_structure": "a calculated one from the Alexandria database"}, "ground_state": {"method": "r²SCAN", "program": "our DFT code", "energy_above_hull_meV_per_atom": 92, "magnetic_order": "none"}, "notes_on_the_results": {"notes": ["In 10²¹ V/m², Vzz comes out as +0.37 (asymmetry 0.00) at Ta. That isn't given as a value, since it changes much with the k-points.", "By Löwdin's projections, Ga's p orbital along the axis of Vzz holds 0.86 electrons, and the two across it 0.74 each on average. These counts move charge from anions to cations, so they compare only between sites with like neighbours, and to about 0.03 electron. In our tests an imbalance of under 0.2 electron followed the gradient poorly.", "At Pd, a coarser mesh of k-points may change the gradient by up to a quarter, or by 0.04 × 10²¹ V/m² where it is small."]}, "run_times": {"this_property": ["Our DFT code, r²SCAN single point with electric field gradients (4 atoms, 16,038 k-points): 16 s on 16 vCPUs (AMD EPYC).", "Our DFT code, r²SCAN single point with electric field gradients (4 atoms, 6,272 k-points): 28 s on 4 vCPUs (AMD EPYC).", "Our DFT code, r²SCAN single point (4 atoms, 3,468 k-points): 24 s on 4 vCPUs (AMD EPYC).", "Together these used 7.7 vCPU-minutes."]}}